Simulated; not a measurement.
{"formula": "SO2ClF", "space_group": "Pca2_1", "property": "effective masses", "method": {"name": "r²SCAN+rVV10 without spin–orbit coupling or phonons, as the bare bands' conductivity masses, averaged over each edge's carriers at 300 K", "program": "The DFT code and BoltzTraP2 26.3.1"}, "notes": ["A carrier's mass is the harmonic mean over directions.", "The distance to the next band is the least at one k-point, among the states within 0.1 eV of the edge.", "A density-of-states mass gives the effective density of states at 300 K, and can lie under the conductivity mass where a band isn't parabolic.", "Coordinates of k are in the reciprocal axes of the conventional cell.", "The remaining notes are on the crystal's structure and ground state.", "In a crystal of molecules, the gap in r²SCAN+rVV10 was typically 35 to 45% narrower than by G₀W₀ in our tests."], "caution": "Some of these results are doubtful; see the notes after them.", "structure": {"cell": {"a": 10.75, "b": 7.426, "c": 8.781}, "sites": [["S", "4a", 0.0533, 0.0042, 0], ["S", "4a", 0.198, 0.4829, 0.0828], ["Cl", "4a", 0.0747, 0.5114, 0.2494], ["Cl", "4a", 0.1834, 0.9885, 0.84], ["O", "4a", 0.007, 0.8264, 0.4929], ["O", "4a", 0.1003, 0.9321, 0.1381], ["O", "4a", 0.144, 0.5407, 0.9437], ["O", "4a", 0.24, 0.3155, 0.5981], ["F", "4a", 0.0391, 0.1373, 0.4348], ["F", "4a", 0.2079, 0.6315, 0.6304]], "relaxed_in": "r²SCAN+rVV10", "starting_structure": "a calculated one from the Materials Project"}, "values": {"electron_mass_mₑ": 1.5, "electron_masses_by_direction_mₑ": {"along a": 1.2, "along c": 1.4, "along b": 2.6}, "electron_density_of_states_mass_mₑ": 1.4, "effective_density_of_conduction_states_at_300_K_per_cm3": 4.3e+19, "conduction_bottom_at": "Γ", "distance_to_the_next_conduction_band_eV": 0.08, "hole_mass_mₑ": 21, "hole_masses_by_direction_mₑ": {"along c": 14, "along b": 25, "along a": 33}, "hole_density_of_states_mass_mₑ": 19, "effective_density_of_valence_states_at_300_K_per_cm3": 2e+21, "valence_top_at": "zone-boundary point k = (0.5, 0.5, 0)", "distance_to_the_next_valence_band_eV": 0.0}, "ground_state": {"method": "r²SCAN+rVV10", "program": "dft", "energy_above_hull_meV_per_atom": 0, "magnetic_order": "none"}, "notes_on_the_results": {"notes": ["Two bands meet at the valence top, to within 5 meV."], "on_the_method": {"known_error": "We have no test on crystals of molecules or on bands as narrow as its holes', whose masses depend strongly on the functional, and whose real carriers often hop as small polarons."}}, "run_times": {"this_property": ["r²SCAN+rVV10 single point with band energies, 6 runs (40 atoms, 3×3×3 k-mesh): from 9 s (bands at 1 k-point) to 2.5 min (bands at 133 k-points) on 16 vCPUs, summing to 8.9 min.", "BoltzTraP2, band interpolation and Boltzmann transport (40 atoms, 18 bands, 207 irreducible k-points): 5 s on 4 vCPUs (AMD EPYC).", "Together these used 2.4 vCPU-hours."]}}